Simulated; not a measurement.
{"material": "LaGa2", "space_group": "P6/mmm (191)", "method": "Plane-wave PAW DFT in our DFT code, on a perfect, fully ordered crystal, which may really be disordered, or stable only at another pressure or temperature. The main method, r²SCAN, relaxed it at 0 K within its space group, and searched its primitive cell for a lower electronic or magnetic state. Its Fermi surface is in r²SCAN, PBEsol, LAK (the meta-GGA of Lebeda, Aschebrock and Kümmel), HSE06 and r²SCAN with spin–orbit coupling, all from that structure and any moments, with no further search. Spin–orbit coupling is left out unless it's named. The interpolated bands were cut into sheets at a row of energies, for a thermal mean at 295 K, and Chambers's formula was summed over the electrons' semiclassical orbits on them, without magnetic breakdown. Except in any section on phonons, the scattering isn't calculated. Every state is assumed to have either the same mean free path λ or the same relaxation time, whose size then cancels from the weak-field Hall coefficient.", "definitions": "The Hall tensor R is that of E = (R B) × J, and is negative for electrons. Its mean is a third of its trace. The Hall density is 1/|eR|, from that mean, and counts the carriers only for a single round pocket. ρλ is the resistivity times an equal path, and its mean is that of the mean conductivity. The Hall mobility is the size of the mean R over the mean resistivity, so in an anisotropic metal it mixes directions. It's left out where the anisotropy is extreme, or puts it above the mobility for every choice of axes. The ballistic conductance is per area of the named plane. x lies along a, y in the plane of a and b, and z at right angles to both.", "tests": "Our tests, as shares of a Hall tensor's largest component (or of 0.5e-10 m³/C, if that is more), for assumed scattering: in the main method, finer meshes and sheets moved about 4,000 metals' tensors at 0 K by a median 0.3%, about one in 100 by over 10%, and the worst by 56%. Our own sum over the triangles stands in for the orbits where the usual sheets failed, where ρλ differs over tenfold between directions, or where the tensors at 0 and 295 K lie very far apart. In PBEsol, VASP with BoltzTraP2 repeated 131 cells of up to 8 atoms within a median 2.5% for equal paths and 5% for equal times, though a tenth were over about 20% off, and the worst 73%. The finer settings moved the mean transverse magnetoresistance at 100 T nm by a median 0.3% of itself and up to 20%, where it's over 0.001%. HSE06's k-mesh is twice as coarse as the others', and neither it nor the phonons' meshes were tested.", "lab_check": "Our Hall coefficients missed their lab check, which was fixed beforehand for equal paths. In 15 nonmagnetic compounds at room temperature, two of them silicides and none an aluminide, the main method's differed from the measured ones by a median 59%, with one sign wrong, and 5 of 14 elements' signs were wrong too. For equal times the compounds' differed by 57%, with no sign wrong. With the phonons' own scattering they differed by 39%, with no sign wrong, in the 14 that gave a value. Most of the measurements are of films or were read off figures, and three doubtful ones were left out. Other studies of three of our worst misses, which we looked for only afterwards, differ from those used by up to tenfold and lie nearer to ours, so these figures may overstate our errors up to twofold.", "series": ["The Ga–La system: Hall coefficients", "Crystals in P6/mmm with 2 Ga and 1 X in the primitive cell: Hall coefficients", "Crystals in P6/mmm with 1 La and 2 X in the primitive cell: Hall coefficients"], "doubts": ["Some of these results are doubtful; see the notes after them."], "with_the_phonons'_scattering": {"method": "The linearised Boltzmann equation was solved at 295 K, at each functional's own 0 K lattice and without spin–orbit coupling, with harmonic phonons and their couplings from density-functional perturbation theory. It leaves out thermal expansion, anharmonicity, defects and all other scattering. The mean free path is ρλ over the resistivity, averaged over three axes.", "doubts": ["Some of these results are doubtful; see the notes after them."], "by_method": {"r²SCAN": {"Hall_coefficient_1e-10_m3_C": {"field along a": 5.46, "field along c": 5.96, "mean": 5.62}, "resistivity_uohm_cm": {"along a": 41.6, "along c": 88.0, "mean": 50.4}, "mean_free_path_nm": 3.6, "Hall_mobility_cm2_V_s": 11.0, "cell_lengths_A": [4.296, 4.296, 4.491]}, "PBEsol": {"Hall_coefficient_1e-10_m3_C": {"field along a": 5.39, "field along c": 7.29, "mean": 6.02}, "resistivity_uohm_cm": {"along a": 46.2, "along c": 100.0, "mean": 56.3}, "mean_free_path_nm": 2.94, "Hall_mobility_cm2_V_s": 11.0, "cell_lengths_A": [4.275, 4.275, 4.377]}}, "no_result": {"RPBE": "Its harmonic phonons have imaginary modes, of up to 1.6i meV, beside which the scattering has no converged value."}, "the_resistivity's_lab_check": "This method missed its lab check. At room temperature the main method differed from the measured phonon-limited resistivities of 10 compounds by a factor of 1.6 on average (7 too low). Studies of one compound can differ by 70%. It differed from 16 less certain values, most of which include defects' resistance, by a factor of 1.9 on average (15 too low).", "notes_on_the_results": {"doubts": ["In r²SCAN and PBEsol the program warned that its phonons hadn't converged with their meshes."]}}, "Hall_coefficient_at_295_K_for_assumed_scattering_1e-10_m3_C": {"r²SCAN": {"equal_mean_free_paths": {"field along a": 1.16, "field along c": -1.16, "mean": 0.386}, "equal_relaxation_times": {"field along a": 3.29, "field along c": 2.27, "mean": 2.95}}, "PBEsol": {"equal_mean_free_paths": {"field along a": 0.485, "field along c": 0.249, "mean": 0.406}, "equal_relaxation_times": {"field along a": 2.61, "field along c": 3.65, "mean": 2.96}}, "LAK": {"equal_mean_free_paths": {"field along a": 0.761, "field along c": -0.815, "mean": 0.236}, "equal_relaxation_times": {"field along a": 3.01, "field along c": 2.74, "mean": 2.92}}, "HSE06": {"equal_mean_free_paths": {"field along a": 0.454, "field along c": -0.454, "mean": 0.152}, "equal_relaxation_times": {"field along a": 2.73, "field along c": 2.86, "mean": 2.77}}, "r²SCAN with spin–orbit coupling": {"equal_mean_free_paths": {"field along a": 1.16, "field along c": -1.19, "mean": 0.378}, "equal_relaxation_times": {"field along a": 3.27, "field along c": 1.94, "mean": 2.83}}}, "its_mean_for_equal_paths": {"sign": "All 5 methods with a value have it positive, though they share that assumption.", "range_across_methods_1e-10_m3_C": 0.254, "as_percent_of_their_mean_size": 82.0}, "from_that_mean": {"r²SCAN": {"sign": "as of holes", "Hall_density_1e22_per_cm3": 16.2, "Hall_density_per_atom": 3.87, "Hall_mobility_for_each_nm_of_path_cm2_V_s": 0.207}, "PBEsol": {"sign": "as of holes", "Hall_density_1e22_per_cm3": 15.4, "Hall_density_per_atom": 3.68, "Hall_mobility_for_each_nm_of_path_cm2_V_s": 0.238}, "LAK": {"sign": "as of holes", "Hall_density_1e22_per_cm3": 26.5, "Hall_density_per_atom": 6.34, "Hall_mobility_for_each_nm_of_path_cm2_V_s": 0.13}, "HSE06": {"sign": "as of holes", "Hall_density_1e22_per_cm3": 41.2, "Hall_density_per_atom": 9.85, "Hall_mobility_for_each_nm_of_path_cm2_V_s": 0.0858}, "r²SCAN with spin–orbit coupling": {"sign": "as of holes", "Hall_density_1e22_per_cm3": 16.5, "Hall_density_per_atom": 3.95, "Hall_mobility_for_each_nm_of_path_cm2_V_s": 0.203}}, "by_band_in_r²SCAN_for_equal_paths": {"about": "The bands near the Fermi level, upwards in energy, but for those with next to no part. Two that a screw axis sticks together on a face of the zone count as one.", "bands": [{"percent_of_the_conductivity": 1.9, "part_of_the_mean_Hall_coefficient_1e-10_m3_C": 0.507}, {"percent_of_the_conductivity": 3.4, "part_of_the_mean_Hall_coefficient_1e-10_m3_C": 0.647}, {"percent_of_the_conductivity": 94.7, "part_of_the_mean_Hall_coefficient_1e-10_m3_C": -0.769}]}, "magnetoresistance": {"about": "The rise of the resistivity in a field, in % and to no finer than 0.001, for equal paths. It depends only on the field times the path. A mean is over fields and currents along x, y and z. These values have no lab check.", "transverse_mean": {"r²SCAN": {"100 T nm": 0.66, "1000 T nm": 25.0}, "PBEsol": {"100 T nm": 0.63, "1000 T nm": 24.0}, "LAK": {"100 T nm": 0.67, "1000 T nm": 25.0}, "HSE06": {"100 T nm": 0.66, "1000 T nm": 26.0}, "r²SCAN with spin–orbit coupling": {"100 T nm": 0.65, "1000 T nm": 25.0}}, "longitudinal_mean": {"r²SCAN": {"100 T nm": 0.22, "1000 T nm": 12.0}, "PBEsol": {"100 T nm": 0.3, "1000 T nm": 14.0}, "LAK": {"100 T nm": 0.24, "1000 T nm": 12.0}, "HSE06": {"100 T nm": 0.27, "1000 T nm": 13.0}, "r²SCAN with spin–orbit coupling": {"100 T nm": 0.22, "1000 T nm": 12.0}}, "in_r²SCAN_at_100_T_nm": {"field along x": {"current along x": 0.21, "current along y": 0.32, "current along z": 0.67}, "field along y": {"current along x": 0.32, "current along y": 0.21, "current along z": 0.68}, "field along z": {"current along x": 0.97, "current along y": 0.97, "current along z": 0.24}}}, "Fermi_surface": {"r²SCAN": {"rho_lambda_1e-16_ohm_m2": {"along a": 16.8, "along c": 24.0, "mean": 18.6}, "mean_speed_1e5_m_s": 5.63, "ballistic_conductance_1e15_S_m2": {"(0001)": 0.325, "(10-10)": 0.426, "(11-20)": 0.425, "(10-11)": 0.401}}, "PBEsol": {"rho_lambda_1e-16_ohm_m2": {"along a": 15.6, "along c": 20.9, "mean": 17.0}, "mean_speed_1e5_m_s": 5.22, "ballistic_conductance_1e15_S_m2": {"(0001)": 0.363, "(10-10)": 0.457, "(11-20)": 0.458, "(10-11)": 0.441}}, "LAK": {"rho_lambda_1e-16_ohm_m2": {"along a": 16.5, "along c": 22.9, "mean": 18.2}, "mean_speed_1e5_m_s": 5.82, "ballistic_conductance_1e15_S_m2": {"(0001)": 0.338, "(10-10)": 0.434, "(11-20)": 0.433, "(10-11)": 0.413}}, "HSE06": {"rho_lambda_1e-16_ohm_m2": {"along a": 16.2, "along c": 21.5, "mean": 17.7}, "mean_speed_1e5_m_s": 6.59, "ballistic_conductance_1e15_S_m2": {"(0001)": 0.356, "(10-10)": 0.441, "(11-20)": 0.441, "(10-11)": 0.425}}, "r²SCAN with spin–orbit coupling": {"rho_lambda_1e-16_ohm_m2": {"along a": 16.8, "along c": 24.0, "mean": 18.6}, "mean_speed_1e5_m_s": 5.63, "ballistic_conductance_1e15_S_m2": {"(0001)": 0.325, "(10-10)": 0.426, "(11-20)": 0.425, "(10-11)": 0.401}}}, "at_0_K": {"Hall_coefficient_1e-10_m3_C": {"r²SCAN": {"equal_mean_free_paths": {"field along a": 1.21, "field along c": -1.27, "mean": 0.381}, "equal_relaxation_times": {"field along a": 3.27, "field along c": 2.21, "mean": 2.92}}}, "largest_change_of_a_component_with_finer_meshes_and_sheets_in_r²SCAN": {"equal_mean_free_paths": {"1e-10_m3_C": 0.001, "percent_of_the_largest_component": 0.1}, "equal_relaxation_times": {"1e-10_m3_C": 0.011, "percent_of_the_largest_component": 0.3}}}, "copper_calculated_likewise": {"Hall_coefficient_at_295_K_1e-10_m3_C": {"with_the_phonons'_scattering": {"r²SCAN": -0.399, "PBEsol": -0.389, "RPBE": -0.477}, "equal_mean_free_paths": {"r²SCAN": -0.357, "PBEsol": -0.358, "LAK": -0.35, "HSE06": -0.375}, "equal_relaxation_times": {"r²SCAN": -0.452, "PBEsol": -0.453, "LAK": -0.444, "HSE06": -0.472}}, "transverse_magnetoresistance_at_100_T_nm_percent": {"r²SCAN": 0.027, "PBEsol": 0.027, "LAK": 0.027, "HSE06": 0.028}}, "structure_in_r²SCAN": {"conventional_cell": {"lengths_A": [4.2962, 4.2962, 4.4912], "angles_deg": [90.0, 90.0, 120.0]}, "primitive_vectors_A": [[4.2962, 0.0, 0.0], [-2.1481, 3.7206, 0.0], [0.0, 0.0, 4.4912]], "fractional_sites": [["La", 0.0, 0.0, 0.0], ["Ga", 0.3333, 0.6667, 0.5], ["Ga", 0.6667, 0.3333, 0.5]]}, "notes_on_the_results": {"doubts": ["Its lattice has imaginary harmonic phonons at 295 K in RPBE, of up to 1.6i meV. Whether the real crystal keeps this structure wasn't calculated. In RPBE the program warned that its phonons hadn't converged with their meshes.", "For a field along at least one axis, the Hall coefficient's sign depends on the scattering.", "In r²SCAN its bands' parts of the mean Hall coefficient for equal paths nearly cancel, so unequal scattering could change even its sign."]}, "run_times": ["r²SCAN relaxation of the crystal, with a search for lower electronic states, in our DFT code (3 atoms): 40 s on 32 vCPUs (Intel Xeon).", "r²SCAN Fermi sheets at 295 K, with their orbits in a magnetic field, in our DFT code (3 atoms): 20 s on 16 vCPUs (AMD EPYC).", "r²SCAN Fermi sheets at 0 K, with their orbits in a magnetic field, in our DFT code, 2 runs (3 atoms): 18 to 35 s each on 16 vCPUs (Intel Xeon).", "PBEsol Fermi sheets at 295 K, with their orbits in a magnetic field, in our DFT code (3 atoms): 16 s on 16 vCPUs (AMD EPYC).", "LAK Fermi sheets at 295 K, with their orbits in a magnetic field, in our DFT code (3 atoms): 15 s on 16 vCPUs (AMD EPYC).", "HSE06 Fermi sheets at 295 K, with their orbits in a magnetic field, in our DFT code (3 atoms): 35 s on 16 vCPUs (Intel Xeon).", "r²SCAN with spin–orbit coupling Fermi sheets at 295 K, with their orbits in a magnetic field, in our DFT code (3 atoms): 46 s on 16 vCPUs (Intel Xeon).", "r²SCAN phonons and their Hall coefficient, in our DFT code (3 atoms): 452 s on 32 vCPUs (Intel Xeon).", "PBEsol relaxation of the crystal, with a search for lower electronic states, in our DFT code (3 atoms): 29 s on 32 vCPUs (AMD EPYC 9755).", "PBEsol phonons and their Hall coefficient, in our DFT code (3 atoms): 169 s on 32 vCPUs (AMD EPYC).", "RPBE relaxation of the crystal, with a search for lower electronic states, in our DFT code (3 atoms): 30 s on 32 vCPUs (Intel Xeon).", "RPBE phonons and their Hall coefficient, in our DFT code (3 atoms): 535 s on 32 vCPUs (AMD EPYC 9755)."]}